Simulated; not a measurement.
{"formula": "KZn4SbO7", "space_group": "P6_3mc", "property": "relaxed structure and formation energy", "method": {"name": "r²SCAN", "program": "dft", "known_error": "On oxides and halides in our tests, it missed measured formation enthalpies by 0.07 eV per atom and volumes by 1% on average. Its competing phases and elements may have used any of our builds. Put on one zero, their energies agreed within 0.13 meV per atom in nine of ten, but about one magnetic run in fifty ended in another state."}, "notes": ["A learned potential took the relaxation's first steps, and DFT finished it. No distortion of lower symmetry was looked for, except any that an order of spins or orbitals brings, so the crystal may be unstable against one.", "The values with spin–orbit coupling rest on a further run, with no atom moved. All the others leave it out.", "The hull is built from a list of measured and predicted phases of these elements, in the same method. Most of those were relaxed by a learned potential and then loosely by DFT, which in a few left the potential's cell as it was.", "A label such as Zn1 counts that element's sites, in the structure's order.", "The formation energy is relative to bcc K, hcp Zn, rhombohedral Sb and O₂ molecules.", "Our list of phases has no other structure of this formula, so none was compared.", "The gap of an oxide of Zn, Cd, In or tetravalent Sn in r²SCAN is often half the real one."], "structure": {"cell": {"a": 6.134, "c": 9.957}, "sites": [["K", "2b", "1/3", "2/3", 0], ["Zn", "2a", 0, 0, 0.0693], ["Zn", "6c", 0.1733, 0.8267, 0.3153], ["Sb", "2b", "1/3", "2/3", 0.6271], ["O", "2a", 0, 0, 0.2643], ["O", "6c", 0.1783, 0.8217, 0.5111], ["O", "6c", 0.4883, 0.5117, 0.7419]], "relaxed_in": "r²SCAN", "before_relaxation": {"source": "a measured one from the Crystallography Open Database", "space_group": "P6_3mc", "cell": {"a": 6.141, "c": 9.948}, "sites": [["K", "2b", "1/3", "2/3", 0], ["Zn", "2a", 0, 0, 0.0698], ["Zn", "6c", 0.1729, 0.8271, 0.3155], ["Sb", "2b", "1/3", "2/3", 0.6278], ["O", "2a", 0, 0, 0.2662], ["O", "6c", 0.1782, 0.8218, 0.5112], ["O", "6c", 0.4893, 0.5107, 0.7432]]}}, "values": {"formation_energy_eV_per_atom": -1.701, "energy_above_hull_meV_per_atom": 0, "cohesive_energy_eV_per_atom": 3.94, "band_gap_eV": 1.68, "gap_is_direct": true, "least_direct_gap_eV": 1.68, "density_g_per_cm3": 5.47, "volume_Å3_per_atom": 12.48, "magnetic_order": "none", "formation_energy_with_spin_orbit_eV_per_atom": -1.698, "band_gap_with_spin_orbit_eV": 1.67, "least_direct_gap_with_spin_orbit_eV": 1.67, "dimensions_of_bonding": 3, "is_polar": true, "nearest_neighbours_Å": {"Zn–O": 1.91, "Sb–O": 2.0, "K–O": 3.05}, "neighbours": {"K": "12 O (3 at 3.05, 3 at 3.06 and 6 at 3.07 Å) [KO₁₂ anticuboctahedron]", "Zn1": "4 O (1 at 1.94 and 3 at 1.98 Å) [ZnO₄ tetrahedron]", "Zn2": "4 O (1 at 1.91 and 3 at 1.95 Å) [ZnO₄ tetrahedron, angles 106 to 115°]", "Sb": "6 O (3 at 2.00 and 3 at 2.01 Å) [SbO₆ octahedron]", "O1": "4 Zn (3 at 1.91 and 1 at 1.94 Å)", "O2 and O3": "2 Zn at 1.95 to 1.98 Å, 1 Sb at 2.00 to 2.01 Å and 2 K at 3.05 to 3.07 Å"}, "shortest_distances_of_other_pairs_Å": {"Zn–Zn": 2.94, "Zn–Sb": 3.54, "K–Zn": 3.57, "K–Sb": 3.71}, "lowest_mixture_of_other_formulas": [{"formula": "ZnO", "space_group": "P6_3mc", "share_of_atoms": 0.615, "formation_energy_eV_per_atom": -1.636, "structure_is_from": "the Materials Project"}, {"formula": "KSbO3", "space_group": "Pn-3", "share_of_atoms": 0.385, "formation_energy_eV_per_atom": -1.786, "structure_is_from": "the Materials Project"}], "energy_above_that_mixture_meV_per_atom": -7}, "measured": ["Measured at an unlisted temperature: a = 6.141 Å and c = 9.948 Å (Yang et al., Dalton Transactions, 2010; COD 7026499). The relaxed volume is 0.1% smaller. In the measured cell, the relaxed fractional coordinates put every atom within 0.02 Å of its measured place.", "Measured: volume 12.50 Å³/atom (293 K, diffraction)."], "notes_on_the_results": {"notes": ["Through its 4 O, each Zn shares corners with 6 Zn (Zn–O–Zn 98 to 113°) and 3 Sb. Through its 6 O, Sb shares corners with 12 Zn. That count leaves out K.", "The relaxed crystal is itself among the listed phases, one from the Materials Project, and the Materials Project or the COD lists a sample in its space group.", "No moments survive from a start with parallel spins.", "The band gap is direct, at Γ. The valence bands are as high at a point near k = (0.1, 0, 0), to within 0.01 eV. Here k is in the reciprocal axes of the conventional cell."]}, "run_times": {"relaxation_and_ground_state": ["The learned potential PET-MAD, first guess at the structure, which DFT may not use (26 atoms): 20 s on 4 vCPUs (Intel Xeon).", "r²SCAN single point, 3 runs (26 atoms): from 13 s (32 k-points) to 26 s (144 k-points) on 4 vCPUs (AMD EPYC), summing to 64 s.", "r²SCAN relaxation (26 atoms, 48 k-points, 4 steps): 11 s on 16 vCPUs (AMD EPYC).", "r²SCAN single point with band energies (26 atoms, 48 k-points, bands at 49 k-points): 21 s on 16 vCPUs (AMD EPYC).", "r²SCAN single point with band energies (26 atoms, 48 k-points, bands at 13 k-points): 21 s on 4 vCPUs (AMD EPYC).", "r²SCAN+SOC single point with band energies (26 atoms, 32 k-points, bands at 10 k-points): 29 s on 16 vCPUs (AMD EPYC).", "Together these used 23 vCPU-minutes."]}}